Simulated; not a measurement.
{"formula": "Ba2VO3(PO4)", "space_group": "Cm", "property": "large polarons", "method": {"name": "r²SCAN, by Fröhlich's model and Feynman's solution of it, from the band masses, the Born charges and the vibrations at Γ", "program": "dft", "known_error": "In our tests on six simple semiconductors and halides, the electrons' coupling lay within 20% of the value that follows from measurements in five (listed by Devreese, arXiv:cond-mat/0004497) and was half of it in CuCl (whose measured phonon we took from memory), and holes, edges of d or f bands and compounds of Pb, Bi or Po weren't tested."}, "notes": ["Masses are in electron masses, at the polar phonons' energy from each band edge, and α is the Fröhlich coupling. The model leaves out short-range forces, which can trap a carrier whatever its α.", "Here k is in the reciprocal vectors of the cell that is given.", "The remaining notes are on the crystal's structure and ground state.", "In our tests on thirteen oxides of pentavalent V, the gap in r²SCAN was from 13% narrower than the measured one to 30% wider, and more often wider."], "caution": "Some of these results are doubtful; see the notes after them.", "values": {"electron_frohlich_coupling": null, "electron_polaron_binding_meV": null, "electron_polaron_mass_m_e": null, "hole_frohlich_coupling": null, "hole_polaron_binding_meV": null, "hole_polaron_mass_m_e": null, "mean_longitudinal_polar_phonon_meV": 44}, "structure": {"cell": {"a": 7.762, "b": 10.134, "c": 4.956, "beta": 99.31}, "sites": [["Ba", "4b", 0, 0.2009, 0], ["V", "2a", 0.306, 0, 0.5603], ["P", "2a", 0.7226, 0, 0.4216], ["O", "2a", 0.1748, 0, 0.257], ["O", "2a", 0.5332, 0, 0.5114], ["O", "2a", 0.8559, 0, 0.6836], ["O", "4b", 0.2658, 0.1368, 0.7326], ["O", "4b", 0.2342, 0.3746, 0.2533]], "relaxed_in": "r²SCAN", "starting_structure": "a calculated one from the Open Quantum Materials Database"}, "ground_state": {"method": "r²SCAN", "program": "dft", "energy_above_hull_meV_per_atom": 74, "magnetic_order": "none"}, "notes_on_the_results": {"notes": ["ε∞ is 2.99 and ε₀ is too large to be sure of, and 1/ε∞ − 1/ε₀, as a mean over directions, is 0.222. The longitudinal polar modes that screen most lie between 18 and 137 meV. One mean stands for them only roughly.", "Electrons, at Γ: the conductivity mass is 4.8, and α uses ⟨√m⟩² = 6.2. Summed over the polar modes, α is 10.33, and with a mean phonon of 45 meV the length √(ħ/2mω) is 3.7 Å. The polaron is bound by 642 meV, and its mass is 2200. With the band's anisotropy, the coupling is taken to add to the polaron's mass as α = 13.27 would in a round band. By direction and band, the masses run from about 2.4 to 19 or more, so one mass stands for them only roughly. The polaron's binding and mass are unsure, since so strongly coupled a carrier may well trap itself and hop, which a large polaron's model doesn't describe. None of these numbers for the electrons counts as a value, since in r²SCAN another valley at the zone-boundary point k = (0, 1, 0.5), or a flat stretch of the band, lies within 0.05 eV of their edge, and the model leaves that out.", "Holes, at the zone-boundary point k = (0, 0, 0.5): the conductivity mass is 7.6, and α uses ⟨√m⟩² = 8.6. Summed over the polar modes, α is 12.26, and with a mean phonon of 45 meV the length √(ħ/2mω) is 3.1 Å. The polaron is bound by 846 meV, and its mass is 4500. With the band's anisotropy, the coupling is taken to add to the polaron's mass as α = 14.08 would in a round band. By direction and band, the masses run from about 4.7 to 21 or more, so one mass stands for them only roughly. The polaron's binding and mass are unsure, since so strongly coupled a carrier may well trap itself and hop, which a large polaron's model doesn't describe. None of these numbers for the holes counts as a value, since in r²SCAN another valley at a point near k = (0, 1, 0.5), or a flat stretch of the band, lies within 0.05 eV of their edge, and the model leaves that out.", "The lowest vibration at Γ, at 9i cm⁻¹, is too near zero to tell whether the crystal would distort.", "The remaining notes are on the crystal's structure and ground state.", "The crystal's relaxation moved far from the starting structure."]}, "run_times": {"this_property": ["r²SCAN DFPT Γ-point phonons, permittivity and Born charges with their ground state (11 atoms, 48 k-points, further k-points of its own for the field's response): 29 s on 16 vCPUs (Intel Xeon).", "r²SCAN single point with band energies, 2 runs (11 atoms, 48 k-points, bands at 105 k-points): 12 to 15 s each on 16 vCPUs (Intel Xeon).", "r²SCAN single point with band energies, 4 runs (11 atoms, 48 k-points): from 10 s (bands at 5 k-points) to 24 s (bands at 10 k-points) on 4 vCPUs (Intel Xeon), summing to 63 s.", "Together these used 19 vCPU-minutes."]}}